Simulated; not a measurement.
{"formula": "Li3Sr2USe6", "space_group": "C2/m", "property": "magnetic ordering temperature, exchange couplings and magnons", "method": {"name": "r²SCAN+rVV10 fit to collinear orders' energies, with a classical Monte Carlo", "program": "The DFT code and UppASD 6.0.2", "known_error": "Our tests had too few crystals with such spins to give its error."}, "notes": ["The couplings are from the energies of collinear orders, with the relaxed crystal held. 10 runs were made, in cells of up to 24 atoms. The k-meshes have 18 to 24 points.", "The Curie–Weiss temperature is much rougher than an ordering temperature, and can have the wrong sign where couplings compete.", "With the same couplings, quantum spins S would have mean-field and Curie–Weiss temperatures (S + 1)/S times as large as these classical ones.", "The remaining notes are on the crystal's structure and ground state.", "A partly filled 5f shell has several states in r²SCAN, and a calculation can end in one that is up to 0.1 eV per atom above the lowest, with another gap and another ranking of the magnetic orders.", "The ground state's moments on uranium are the spins alone, without the orbital moments that spin–orbit coupling brings. The real moments on uranium, and their order, may be quite different, or they may vanish.", "r²SCAN puts the filled 5f levels of uranium too high and the empty ones too low, so the real gap may be much wider than r²SCAN's.", "With spin–orbit coupling a gap in r²SCAN+rVV10 is usually too narrow, so it needn't be nearer the real one than the gap without.", "r²SCAN+rVV10 can choose the wrong magnetic order, or give one to a crystal that really has none."], "caution": "Some of these results are doubtful; see the notes after them.", "values": {"neel_temperature_K": null}, "structure": {"cell": {"a": 7.289, "b": 12.988, "c": 6.798, "beta": 109.58}, "sites": [["Li", "2a", 0, 0, 0], ["Li", "4g", 0, 0.3663, 0], ["Sr", "4h", 0, 0.1711, 0.5], ["U", "2d", 0, 0.5, 0.5], ["Se", "4i", 0.2653, 0, 0.7452], ["Se", "8j", 0.2306, 0.3511, 0.7609]], "relaxed_in": "r²SCAN+rVV10", "starting_structure": "a calculated one from the Alexandria database"}, "ground_state": {"method": "r²SCAN+rVV10", "program": "dft", "energy_above_hull_meV_per_atom": 20, "magnetic_order": "antiferromagnetic"}, "notes_on_the_results": {"notes": ["Because of the f moments of U, none of the figures below is given as a value.", "They are fitted to E = −Σ J e·e over pairs of unit vectors, so a positive J favours parallel spins. There are 5 couplings, out to 9.2 Å, which take in those of longer bonds. They have as many terms as there are energies, so nothing tests the fit. The spins are U 1.0 μB, as their shares of the net moment when all are parallel. Spin–orbit coupling is left out, and the functional describes the f moments of U badly, so what follows may be far from the truth.", "The chief couplings in meV, each with the first atom's number of such neighbours and how their spins lie: U–U −0.37 (2 at 6.80 Å, opposed), 0.00 (2 at 7.29 Å, parallel), −0.11 (4 at 7.45 Å, parallel), −0.84 (2 at 8.13 Å, opposed), −0.51 (4 at 9.22 Å, opposed).", "All of one atom's couplings add up to: U +4.06 meV. In such a sum each counts as positive where it favours this order. In the model, parallel spins lie 4.5 meV per spin above this order, with the structure held.", "In the model this order is stable against every small turn, so no spiral, canting or other order lies lower.", "In a classical Monte Carlo (UppASD) it orders at 12 K, against 16 K in mean field. The order's stiffness depends on distant couplings, which stand in for all longer ones, so the Monte Carlo's figure is rough. The Curie–Weiss temperature is −19 K for these classical spins.", "Magnons, by UppASD's linear spin-wave theory without anisotropy: their band is 9.0 meV wide, and long waves travel at 9.2 km/s in the fastest direction and 3.0 in the slowest. But the long waves depend too much on distant couplings for that to be given as a value.", "The remaining notes are on the crystal's structure and ground state.", "The ground state's band edges weren't searched for again with spin–orbit coupling, so its gap with that may be too wide."]}, "run_times": {"this_property": ["r²SCAN+rVV10 single point, 10 runs (24 atoms, spin-polarised): from 14 s (24 k-points) to 38 s (18 k-points) on 16 vCPUs (Intel Xeon), summing to 3.9 min.", "UppASD, classical Heisenberg Monte Carlo temperature scan with the model's ground state and spin waves (2 spins and 14 couplings per cell, supercells of some thousands of spins): 18 s on 16 vCPUs (AMD EPYC).", "Together these used 66 vCPU-minutes."]}}